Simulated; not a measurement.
{"formula": "BaMnTcO6", "space_group": "P312", "property": "effective masses", "method": {"name": "r²SCAN+U without spin–orbit coupling or phonons, as the bare bands' conductivity masses, averaged over each edge's carriers at 300 K", "program": "The DFT code and BoltzTraP2 26.3.1"}, "notes": ["A carrier's mass is the harmonic mean over directions.", "The distance to the next band is the least at one k-point, among the states within 0.1 eV of the edge.", "The moments are held in their order, which a real crystal may have lost at 300 K. Another order, even of nearly the same energy, can halve or double a heavy mass.", "Values are capped at 50 mₑ. A heavier mass is only rough, and the interpolation's noise can make it far too light.", "These masses can depend strongly on the U, and with the same U two codes differed by a quarter in one of our tests. Real carriers in such a crystal may hop as small polarons, which are left out.", "The remaining notes are on the crystal's structure and ground state.", "r²SCAN+U can choose the wrong magnetic order, or give one to a crystal that really has none."], "caution": "Some of these results are doubtful; see the notes after them.", "values": {"electron_mass_mₑ": 5.1, "electron_masses_by_direction_mₑ": {"in the ab plane": 3.8, "along c": 18}, "electron_density_of_states_mass_mₑ": 8.1, "effective_density_of_conduction_states_at_300_K_per_cm3": 5.8e+20, "distance_to_the_next_conduction_band_of_its_spin_eV": 0.0, "hole_mass_mₑ": 42, "hole_masses_by_direction_mₑ": {"in the ab plane": 28, "along c": "over 50"}, "hole_density_of_states_mass_mₑ": 28, "effective_density_of_valence_states_at_300_K_per_cm3": 3.7e+21, "distance_to_the_next_valence_band_of_its_spin_eV": 1.24}, "structure": {"cell": {"a": 5.116, "c": 5.662}, "sites": [["Ba", "1a", 0, 0, 0], ["Mn", "1d", "1/3", "2/3", 0.5], ["Tc", "1f", "2/3", "1/3", 0.5], ["O", "6l", 0.4003, -0.0016, 0.6914]], "relaxed_in": "r²SCAN+U (U = 1.7 eV on Mn)", "starting_structure": "a calculated one from the Alexandria database"}, "ground_state": {"method": "r²SCAN+U", "program": "dft", "energy_above_hull_meV_per_atom": 68, "magnetic_order": "antiferromagnetic", "kind_of_order_is_decided_in_this_method": false}, "notes_on_the_results": {"notes": ["Holes: 28.2 mₑ in the ab plane and 800 along c, with a harmonic mean of 41.6. Their density-of-states mass, with all bands and valleys, is 27.9 mₑ. At the edge's own wavevector, the next band of its spin lies 1.34 eV lower. Among the states within 0.1 eV of the edge, that vertical distance falls to about 1.24 eV.", "The gap of these bands, 0.83 eV, is well under HSE06's, 1.98, but HSE06 can overstate the gaps of such compounds, so either may be the nearer.", "The magnetic cell is twice as large as the crystal's primitive cell. That folds the bands, so the next band can be the same one, brought from another wavevector.", "The remaining notes are on the crystal's structure and ground state.", "The magnetic order is undecided, since the lowest states are too close to rank with confidence.", "The gap depends on the order: in r²SCAN+U and on the same k-points, another state, with a net moment of 4.0 μB per formula unit, has a gap that is 0.14 eV narrower.", "The crystal has moments on Tc, which has no U, and in our tests on such compounds the gap in r²SCAN+U was typically a third of HSE06's."], "on_the_method": {"known_error": "We have no test on magnets or on bands as narrow as its electrons' and holes', whose masses depend strongly on the functional and the U, and whose real carriers often hop as small polarons."}}, "run_times": {"this_property": ["r²SCAN+U single point with band energies, 5 runs (18 atoms, 256 k-points, spin-polarised): from 33 s (bands at 8 k-points) to 3.4 min (bands at 320 k-points) on 16 vCPUs (Intel Xeon), summing to 7.8 min.", "BoltzTraP2, band interpolation and Boltzmann transport (18 atoms, 10 bands, 149 irreducible k-points): 6 s on 4 vCPUs (Intel Xeon).", "Together these used 2.1 vCPU-hours."]}}